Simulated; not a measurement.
{"title": "Hydrogen abstraction by a radical, on AlN(10-10), with one NH₂ on each top Al and one H on each top N: first AlMe₂(OiPr) monomer binds at N–H and loses Me as CH₄; and in this step the radical NH₂ takes a hydrogen from the grafted group's OiPr", "sort": "hydrogen abstraction by a radical", "process": "Steps of this sort occur in a plasma's half-cycle of atomic layer deposition. These molecules and this surface are one of many combinations that were calculated for comparison, and need not be a working process.", "equation": "N–AlMe(OiPr)* + NH₂ → N–AlMe(OCMe₂)* + NH₃", "notation": "A star marks what is bound to the surface. The atoms before a grafted atom count the surface's hydrogens that its ligands have taken, and it may be bonded to more. Me is methyl and OiPr is isopropoxo.", "surface": "AlN(10-10), with one NH₂ on each top Al and one H on each top N, carrying the product of N–H* + AlMe₂(OiPr) → N–AlMe(OiPr)* + CH₄. Its Al atom is bonded to one N and one NH₂ of the face's own", "molecules": ["AlMe₂(OiPr), isopropoxodimethylaluminium (DMAI)", "NH₂, amino radical"], "series": [{"series": "on several surfaces: first AlMe₂(OiPr) monomer binds at X–H and loses Me as CH₄; and in this step the radical NH₂ takes a hydrogen from the grafted group's OiPr", "what_changes": "the surface", "here": "AlN(10-10), with one NH₂ on each top Al and one H on each top N"}, {"series": "on AlN(10-10), with one NH₂ on each top Al and one H on each top N: first AlMe₂(OiPr) monomer binds at N–H and loses Me as CH₄; and in this step the radical NH₂ takes a hydrogen from the grafted group's L", "what_changes": "which ligand L reacts", "here": "OiPr"}, {"series": "on AlN(10-10), with one NH₂ on each top Al and one H on each top N: first AlMe₂(OiPr) monomer binds at N–H and loses Me as CH₄; and in this step the radical R takes a hydrogen from the grafted group's OiPr", "what_changes": "the radical R", "here": "NH₂"}], "method": {"slab": "The slab was cut from the bulk crystal, with 4 bilayers and the same ending on its back. That and the lowest 2 bilayers are held. The best arrangements from annealing with the learned potential PET-MAD-S were at most 0.01 eV lower in DFT. The cell has r²SCAN+rVV10's own lattice constants. For this record DFT relaxed all but the 72 held atoms of the slab's 159 (Al₄₉C₄H₄₅N₆₀O), in a periodic cell of 10.56 by 9.95 Å at 118° (0.93 nm²) that is 30 Å high. Any DFT that went into making the slab beforehand, as for its lattice constants, was done in our DFT code, another plane-wave PAW code.", "dft": "Plane-wave PAW DFT in VASP 6.6.1, with a cutoff of 500 eV, the Γ point alone, Gaussian smearing of 0.01 eV and a dipole correction. Each gas is one molecule in a box, at the same cutoff. The PAW datasets are VASP's Al, C_GW_new, H_GW, N_GW_new and O_GW_new, whose projectors are applied in real space on slabs. Structures were converged on r²SCAN+rVV10's own forces, to 0.03 eV/Å unless a doubt says otherwise, by our optimiser, in which a learned potential only chooses the next point. Each energy is then a single point from a fresh start, with its total moment held at a whole number. Where a closed shell on a slab had orbitals that polarise easily, or a narrow gap, a start with opposed moments was tried too, and a triplet if that won, if the gap was narrow or, in r²SCAN+rVV10, if one atom had filled and empty levels close together. A molecule with a small gap was tried at other total moments. Other methods began from r²SCAN+rVV10's moments, and on a slab kept an open shell's total. The lowest state is given, and that search can miss a lower one. The values in HSE06-D3(BJ), rev-vdW-DF2 and RPBE are such single points on r²SCAN+rVV10's structures, and not those methods' own minima or saddles. RPBE has no dispersion term, so can put a state that dispersion binds, as it does a large adsorbed molecule, far too high. Short launches in RPBE start each run, seed its spins, and print the charges of r²SCAN+rVV10's orbitals, which they then hold still. Their energies and forces, of which VASP can warn, aren't used.", "search": "The radical was set down by rule at the most open site, and the path was sought in DFT from there, with no wider search. Another path, or another reaction altogether, may exist.", "zero_point_terms": "They are harmonic, from the vibrations of 14 atoms at and around the reacting bonds, with all the others held. Each is for r²SCAN+rVV10's own states, and needn't suit a method whose value is between others. DFT's are from central differences of 0.03 Å, which soften the turning of an X–H, so that a free H₂'s or HF's reads up to about 200i cm⁻¹. "}, "known_errors": ["This sort of step hasn't been checked against measurements. Where 17 of our saddles' energies from the gas were set against experiments, mostly for small molecules on silicon and metals, r²SCAN+rVV10 was off by 0.38 eV on average (70% of their mean size), and too low in 16. On the same structures the error was 0.30 eV (55%) in rev-vdW-DF2, 0.28 eV (51%) in RPBE. These checks, and any counts of repeated searches, are from calculations in our DFT code, another code. On our DFT code's structures for 81 cases, VASP's barriers and energies differed from that code's by a mean 0.016 eV in r²SCAN+rVV10 (1.4% of their mean size), by 0.009 eV or less in HSE06-D3(BJ) and RPBE (under 1%), and by 0.031 eV in rev-vdW-DF2 (3%). In the 38 quickest of 64 cases that were repeated whole, r²SCAN+rVV10's values differed by a median 0.013 eV (1%). But three of those searches ended with another path or site, and had values up to fourfold, or 1.5 eV, apart.", "In our DFT code, a finer k-mesh moved barriers and reaction energies by under 0.01 eV on average (under 1%), and by 0.17 eV at most.", "Energies are electronic ones, extrapolated to no smearing, with no zero-point, thermal or entropy terms and no spin–orbit coupling. They hold for this slab and coverage, and the slab's size wasn't varied for this case."], "reacting_bonds": {"site_and_mechanism": "from a CH bonded to two C and one O", "bonds_to_form": ["N160–H156"], "bonds_to_break": ["C150–H156"]}, "outcome": "No barrier was found along this path. DFT followed it downhill to the reacted state. It starts 0.14 eV below the reactants apart, with the gas's nearest atom 2.4 Å from one of the surface's. The path's largest rise is from the path's end to the products apart.", "values": [{"quantity": "barrier from the path's start to its end", "definition": "No saddle was found, in r²SCAN+rVV10. The other methods didn't test that.", "eV": {"r²SCAN+rVV10": 0.0}}, {"quantity": "largest rise", "definition": "Each method's own largest rise from one state to a later one, between the reactants and the products, among the states that it calculated. In r²SCAN+rVV10 it's from the path's end to the products apart.", "eV": {"r²SCAN+rVV10": 0.28, "HSE06-D3(BJ)": 0.26, "rev-vdW-DF2": 0.27, "RPBE": 0.0}, "agreement": "The slab's 3 methods with dispersion span 0.02 eV, or 7% of r²SCAN+rVV10's value.", "zero_point_term_to_add_eV": {"r²SCAN+rVV10": -0.06}}, {"quantity": "reaction energy", "definition": "The energy of the products apart less that of the reactants apart. It's negative where the step releases energy. The surface after was relaxed from this path's end, and may not be in its lowest form.", "eV": {"r²SCAN+rVV10": -0.78, "HSE06-D3(BJ)": -0.8, "rev-vdW-DF2": -0.87, "RPBE": -0.88}, "agreement": "The slab's 3 methods with dispersion agree on the sign, and span 0.09 eV, or 12% of r²SCAN+rVV10's value. RPBE, without dispersion, has the same sign as r²SCAN+rVV10.", "zero_point_term_to_add_eV": {"r²SCAN+rVV10": 0.03}}, {"quantity": "reaction energy before anything leaves", "definition": "The energy of the path's end less that of the reactants apart.", "eV": {"r²SCAN+rVV10": -1.07, "HSE06-D3(BJ)": -1.06, "rev-vdW-DF2": -1.13, "RPBE": -0.87}, "agreement": "The slab's 3 methods with dispersion agree on the sign, and span 0.07 eV, or 7% of r²SCAN+rVV10's value. RPBE, without dispersion, has the same sign as r²SCAN+rVV10.", "zero_point_term_to_add_eV": {"r²SCAN+rVV10": 0.08}}, {"quantity": "desorption energy of what leaves", "definition": "The energy of the products apart less that of the path's end. It includes the surface's relaxation afterwards, and no barrier to it was searched for.", "eV": {"r²SCAN+rVV10": 0.28, "HSE06-D3(BJ)": 0.26, "rev-vdW-DF2": 0.27, "RPBE": -0.01}, "agreement": "The slab's 3 methods with dispersion agree on the sign, and span 0.02 eV, or 7% of r²SCAN+rVV10's value.", "zero_point_term_to_add_eV": {"r²SCAN+rVV10": -0.06}}], "notes": ["A separate search over sites and conformers found no product of this equation alone that lies more than 0.05 eV below this path's.", "HSE06-D3(BJ)'s exact exchange is on VASP's coarser grid (PRECFOCK = Fast). "], "states": {"about": "All of these are r²SCAN+rVV10's, unless a key names another method. An atom's number is its place in the cell, and a bonded neighbour is any atom within about 1.3 times the sum of the covalent radii, which at a saddle can be a mere contact. Energies count from the surface before the step, with any arriving gas far away. Stiff vibrations are the harmonic ones above 1300 cm⁻¹, of the atoms around the reacting bonds alone. An atom's moment is that within its Voronoi cell. A slab's gap and edges are those of the whole thin slab at its k-points, surface states and underside included, so they aren't the material's own. Where a molecule has no bound empty level, its LUMO is a state of its box. The dipole is the whole cell's, and is positive where its positive end is on top. Bader's charges are from VASP's smooth valence density, in basins that critic2 found, and in tests lay up to 0.23 e from those of our DFT code (about 6% of Si's, and 10% of H's). ", "in_order": [{"state": "the surface before the step", "is": "a minimum", "lengths_Å": {"C150–H156": 1.11}, "bonded_neighbours_Å": {"C150": "H156 1.11, O152 1.42, C151 1.52, C149 1.53", "H156": "C150 1.11"}, "bader_charges_e": {"C150": 0.61, "H156": -0.05}, "gap_eV": {"r²SCAN+rVV10": 4.17, "HSE06-D3(BJ)": 4.92}, "band_edges_from_the_vacuum_eV": {"r²SCAN+rVV10": {"highest_filled": -5.24, "lowest_empty": -1.06}, "HSE06-D3(BJ)": {"highest_filled": -5.89, "lowest_empty": -0.97}}, "dipole_e_Å": 0.02}, {"state": "the arriving gas", "is": "a molecule of NH₂", "stiff_vibrations_per_cm": [1527, 3339, 3430], "bonded_neighbours_Å": {"N160": "H161 1.03, H162 1.03"}, "bader_charges_e": {"N160": -0.76}, "moments_muB": {"molecule": 1.0, "N160": 0.86}, "homo_lumo_gap_eV": {"r²SCAN+rVV10": 3.94, "HSE06-D3(BJ)": 5.16}}, {"state": "the path's start", "is": "no minimum, but the point from which DFT's free relaxation began, as a rule placed it", "energy_eV": -0.14, "lengths_Å": {"N160–H156": 2.43, "C150–H156": 1.11}}, {"state": "the path's end", "is": "a minimum", "energy_eV": -1.07, "lengths_Å": {"N160–H156": 1.02, "C150–H156": 2.34}, "bonded_neighbours_Å": {"C150": "O152 1.36, C149 1.49, C151 1.50", "H156": "N160 1.02", "N160": "H162 1.02, H161 1.02, H156 1.02"}, "bader_charges_e": {"C150": 0.55, "H156": 0.43, "N160": -1.26}, "moments_muB": {"cell": 1.0, "C150": 0.62, "O152": 0.13}, "gap_eV": {"r²SCAN+rVV10": 2.22, "HSE06-D3(BJ)": 2.87}, "dipole_e_Å": 0.02}, {"state": "the surface after the step", "is": "a minimum", "bonded_neighbours_Å": {"C150": "O152 1.36, C149 1.49, C151 1.49"}, "bader_charges_e": {"C150": 0.55}, "moments_muB": {"cell": 1.0, "C150": 0.68, "O152": 0.13}, "gap_eV": {"r²SCAN+rVV10": 2.2, "HSE06-D3(BJ)": 2.83}, "band_edges_from_the_vacuum_eV": {"r²SCAN+rVV10": {"highest_filled": -3.45, "lowest_empty": -1.26}, "HSE06-D3(BJ)": {"highest_filled": -3.98, "lowest_empty": -1.15}}, "dipole_e_Å": -0.06}, {"state": "the leaving gas", "is": "a molecule of NH₃", "lengths_Å": {"N160–H156": 1.01}, "stiff_vibrations_per_cm": [1662, 1665, 3449, 3571, 3573], "bonded_neighbours_Å": {"H156": "N160 1.01", "N160": "H162 1.01, H161 1.01, H156 1.01"}, "bader_charges_e": {"H156": 0.41, "N160": -1.23}, "homo_lumo_gap_eV": {"r²SCAN+rVV10": 6.21, "HSE06-D3(BJ)": 6.75}}]}, "structures": {"about": "Positions in Å of the reacting groups and the atoms that hold them, with the vacuum along +z. The slab is periodic in its plane, so two bonded atoms may be printed a cell apart. The minima and saddles are r²SCAN+rVV10's.", "the path's start": "C149 5.16 3.40 22.31; C150 6.16 2.68 21.42; C151 7.54 3.31 21.55; O152 5.77 2.70 20.06; H156 6.23 1.62 21.75; N160 6.55 -0.65 22.56; H161 7.46 -0.53 23.03; H162 5.89 -0.67 23.34", "the path's end": "C149 5.29 3.01 22.43; C150 6.26 2.80 21.31; C151 7.59 3.48 21.41; O152 5.77 2.65 20.06; H156 6.38 0.56 21.99; N160 6.20 -0.39 22.31; H161 6.91 -0.98 21.88; H162 6.39 -0.40 23.31"}, "run_times": ["search for the lowest product with the learned potential PET-MAD and D3(BJ), 2 runs (162 to 164 atoms): 555 to 637 s each on 16 vCPUs (AMD EPYC, Intel Xeon).", "first guesses at the step's saddles with the learned potential PET-MAD and D3(BJ) (164 atoms): 945 s on 16 vCPUs (AMD EPYC).", "relaxations with a learned potential, and not DFT (159 atoms): 64 s on one shared H100.", "checks of the proposed structures with the learned potential PET-MAD and D3(BJ) (164 atoms): 55 s on 8 vCPUs (AMD EPYC).", "r²SCAN+rVV10 relaxation in VASP, with the learned potential PET-MAD choosing the steps, 9 runs (144 to 159 atoms): 250 to 1,418 s each on 32 vCPUs (AMD EPYC, Intel Xeon).", "r²SCAN+rVV10 single point in VASP, after a rough start in RPBE, 11 runs (144 to 162 atoms): 190 to 704 s each on 32 vCPUs (AMD EPYC, Intel Xeon).", "r²SCAN+rVV10 relaxation of a molecule in VASP, with the learned potential PET-MAD choosing the steps, 3 runs (3 to 20 atoms): 143 to 2,907 s each on 8 vCPUs (AMD EPYC, Intel Xeon).", "r²SCAN+rVV10 single point of a molecule in VASP, after a rough start in RPBE, 3 runs (3 to 20 atoms): 97 to 290 s each on 8 vCPUs (AMD EPYC, Intel Xeon).", "r²SCAN+rVV10 search for saddles and their ends in VASP, with the learned potential PET-MAD choosing the steps (162 atoms): 12,838 s on 32 vCPUs (AMD EPYC).", "rev-vdW-DF2 single point of a molecule in VASP, after a rough start in RPBE, 2 runs (3 to 4 atoms): 63 to 164 s each on 8 vCPUs (AMD EPYC, Intel Xeon).", "RPBE single point of a molecule in VASP, after a rough start in RPBE, 2 runs (3 to 4 atoms): 38 to 84 s each on 8 vCPUs (AMD EPYC, Intel Xeon).", "HSE06-D3(BJ) single point of a molecule in VASP, after a rough start in RPBE, 2 runs (3 to 4 atoms): 52 to 76 s each on 8 vCPUs (AMD EPYC, Intel Xeon).", "rev-vdW-DF2 single point in VASP, after a rough start in RPBE, 3 runs (158 to 162 atoms): 229 to 397 s each on 16 vCPUs (AMD EPYC).", "RPBE single point in VASP, after a rough start in RPBE, 3 runs (158 to 162 atoms): 229 to 317 s each on 16 vCPUs (AMD EPYC, Intel Xeon).", "HSE06-D3(BJ) single point in VASP, after a rough start in RPBE, 3 runs (158 to 162 atoms): 335 to 609 s each on 32 vCPUs (AMD EPYC, Intel Xeon).", "r²SCAN+rVV10 force constants by finite differences in VASP, 3 runs (158 to 162 atoms): 3,935 to 11,301 s each on 32 vCPUs (AMD EPYC).", "r²SCAN+rVV10 force constants by finite differences in VASP, 2 runs (3 to 4 atoms): 640 to 2,277 s each on 8 vCPUs (AMD EPYC, Intel Xeon)."]}